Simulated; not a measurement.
{"formula": "Sc2Co3Si", "space_group": "P6_3/mmc", "property": "phonon spectrum", "method": {"name": "harmonic phonons by finite displacements in r²SCAN", "program": "The DFT code for the forces and phonopy 4.13 for the interpolation, with our own scripts for the force constants and sums", "known_error": "In our tests on crystals that r²SCAN makes magnetic metals, the highest optical frequency at Γ, without any longitudinal shift, was typically 4% from the measured one and at worst 19% (12 crystals), but it gave a stable ferromagnet (hcp Co) a large imaginary mode in two programs."}, "notes": ["The force constants are from frozen waves at 8 distinct wavevectors, on a superlattice that is at least 15 Å across.", "The electrons are smeared by 0.15 eV, which weakens any anomaly that comes from the Fermi surface.", "The sums over the modes are given whether or not the crystal survives to each temperature, and leave out anharmonicity, thermal expansion, the electrons' part and the spins' part.", "The k-points can move a metal's low modes far: in our tests a denser mesh raised one by half in one metal, and made a large imaginary one real in another.", "The spectrum is that of this magnetic state, and weak moments that the real metal lacks could hide an instability.", "An instability that the Fermi surface causes between the calculated wavevectors could be missed, as could a weak one to a uniform strain.", "The Debye temperature is that of a Debye spectrum with the same mean frequency, and can lie far from the usual one, which rests on the sound waves.", "The dispersion's lines are in the reciprocal axes of the conventional cell, and run from Γ up to the wave that doubles the primitive cell. A point with * is interpolated, which is least sure for the lowest branches, and can make a real mode imaginary.", "The remaining notes are on the crystal's structure and ground state.", "r²SCAN puts the magnetic metals Cr, Fe and Co too low in energy beside many of their compounds, so one that has been made can seem unstable, most of all where that element is among its competing phases.", "r²SCAN can give a metal moments that are too large, or that the real one lacks, and can choose the wrong order."], "values": {"has_imaginary_modes": false, "highest_frequency_cm-1": 361, "optical_frequencies_at_gamma_cm-1": [109, 109, 119, 119, 162, 162, 174, 185, 185, 188, 188, 189, 194, 197, 204, 206, 206, 218, 218, 223, 241, 241, 248, 251, 251, 261, 293, 293, 304, 317, 317, 354, 361], "frequencies_at_zone_boundary_cm-1": {"A": [62, 62, 62, 62, 120, 120, 147, 147, 147, 147, 191, 191, 192, 192, 193, 193, 193, 193, 218, 218, 218, 218, 246, 246, 246, 246, 254, 254, 279, 279, 305, 305, 305, 305, 352, 352], "M": [108, 127, 128, 131, 140, 146, 149, 150, 163, 163, 167, 179, 186, 186, 187, 194, 196, 201, 201, 207, 214, 214, 218, 221, 224, 243, 247, 267, 278, 284, 288, 309, 310, 328, 341, 353], "L": [134, 134, 137, 137, 140, 140, 152, 152, 175, 175, 177, 177, 187, 187, 188, 188, 196, 196, 212, 212, 214, 214, 222, 222, 232, 232, 265, 265, 277, 277, 296, 296, 318, 318, 347, 347]}, "dispersion_cm-1": {"(ζ, 0, 0)": {"ζ = 0": [0, 0, 0, 109, 109, 119, 119, 162, 162, 174, 185, 185, 188, 188, 189, 194, 197, 204, 206, 206, 218, 218, 223, 241, 241, 248, 251, 251, 261, 293, 293, 304, 317, 317, 354, 361], "ζ = 1/4*": [58, 69, 121, 126, 127, 131, 136, 164, 170, 172, 176, 182, 183, 185, 187, 189, 192, 203, 205, 205, 211, 213, 227, 228, 232, 237, 251, 253, 268, 291, 299, 301, 316, 323, 354, 354], "ζ = 1/2": [108, 127, 128, 131, 140, 146, 149, 150, 163, 163, 167, 179, 186, 186, 187, 194, 196, 201, 201, 207, 214, 214, 218, 221, 224, 243, 247, 267, 278, 284, 288, 309, 310, 328, 341, 353]}, "(ζ, ζ, 0)": {"ζ = 0": [0, 0, 0, 109, 109, 119, 119, 162, 162, 174, 185, 185, 188, 188, 189, 194, 197, 204, 206, 206, 218, 218, 223, 241, 241, 248, 251, 251, 261, 293, 293, 304, 317, 317, 354, 361], "ζ = 1/3": [131, 135, 135, 135, 140, 140, 147, 149, 157, 157, 164, 164, 169, 184, 184, 190, 196, 196, 201, 203, 203, 225, 225, 230, 252, 253, 253, 257, 281, 281, 293, 293, 318, 318, 337, 353], "ζ = 1/2": [108, 127, 128, 131, 140, 146, 149, 150, 163, 163, 167, 179, 186, 186, 187, 194, 196, 201, 201, 207, 214, 214, 218, 221, 224, 243, 247, 267, 278, 284, 288, 309, 310, 328, 341, 353]}, "(0, 0, ζ)": {"ζ = 0": [0, 0, 0, 109, 109, 119, 119, 162, 162, 174, 185, 185, 188, 188, 189, 194, 197, 204, 206, 206, 218, 218, 223, 241, 241, 248, 251, 251, 261, 293, 293, 304, 317, 317, 354, 361], "ζ = 1/4*": [31, 31, 64, 90, 90, 132, 132, 158, 158, 164, 183, 188, 188, 190, 191, 191, 194, 201, 211, 211, 219, 219, 242, 242, 248, 249, 249, 250, 259, 296, 296, 298, 313, 313, 353, 357], "ζ = 1/2": [62, 62, 62, 62, 120, 120, 147, 147, 147, 147, 191, 191, 192, 192, 193, 193, 193, 193, 218, 218, 218, 218, 246, 246, 246, 246, 254, 254, 279, 279, 305, 305, 305, 305, 352, 352]}}, "density_of_states": {"bin_width_cm-1": 20, "percent_of_modes": [0, 0, 0, 1, 2, 3, 6, 9, 11, 17, 11, 9, 5, 6, 5, 7, 1, 5, 0]}, "mean_frequency_cm-1": 212, "mean_frequency_by_element_cm-1": {"Sc": 203, "Co": 193, "Si": 285}, "debye_temperature_of_the_mean_frequency_K": 407, "widest_gap_cm-1": 9, "branch_groups": [{"branches": 34, "range_cm-1": [0, 328], "kinetic_energy_percent": {"Co": 51, "Sc": 35, "Si": 14}}, {"branches": 2, "range_cm-1": [337, 361], "kinetic_energy_percent": {"Si": 70, "Co": 28}}], "zero_point_energy_meV_per_atom": 39.4, "vibrational_free_energy_meV_per_atom": {"50 K": 39, "100 K": 37, "200 K": 24, "298 K": 1, "600 K": -112, "1000 K": -320}, "vibrational_entropy_J_per_K_mol_atoms": {"50 K": 1.2, "100 K": 6.5, "200 K": 18.2, "298 K": 26.9, "600 K": 43.5, "1000 K": 56.0}, "isochoric_heat_capacity_J_per_K_mol_atoms": {"50 K": 3.6, "100 K": 12.5, "200 K": 20.4, "298 K": 22.7, "600 K": 24.4, "1000 K": 24.7}, "isochoric_specific_heat_at_298_K_J_per_g_K": 0.463, "mean_on_site_force_constant_N_per_m": {"Sc": 118, "Co": 141, "Si": 142}, "rms_displacement_along_one_axis_at_298_K_Å": {"Sc": 0.077, "Co": 0.07, "Si": 0.073}, "rms_displacement_along_one_axis_at_0_K_Å": {"Sc": 0.045, "Co": 0.04, "Si": 0.048}, "rms_displacement_by_axis_at_298_K_Å": {"Sc": {"c": 0.077, "perpendicular to c": 0.077}, "Co": {"c": 0.068, "perpendicular to c": 0.072}, "Si": {"c": 0.074, "perpendicular to c": 0.072}}}, "structure": {"cell": {"a": 4.911, "c": 7.949}, "sites": [["Sc", "4f", "1/3", "2/3", 0.0668], ["Co", "6h", 0.8282, 0.6564, 0.25], ["Si", "2a", 0, 0, 0]], "relaxed_in": "r²SCAN", "starting_structure": "a calculated one from the Materials Project"}, "ground_state": {"method": "r²SCAN", "program": "dft", "energy_above_hull_meV_per_atom": 15, "magnetic_order": "antiferromagnetic"}, "notes_on_the_results": {"notes": ["The zone's boundary is listed only where a wave doubles the cell. The softest mode there has 57% of its kinetic energy on Co and 34% on Sc, and moves the atoms mostly perpendicular to c.", "The forces are those of its calculated antiferromagnetic order at 0 K."]}, "run_times": {"this_property": ["r²SCAN single point, 38 runs (spin-polarised): from 22 s (12 atoms, 648 k-points) to 24 min (72 atoms, 108 k-points) on 16 vCPUs (AMD EPYC), summing to 5.1 h.", "r²SCAN single point, 2 runs (72 atoms, 108 k-points, spin-polarised): 12 to 13 min each on 32 vCPUs (AMD EPYC).", "phonopy, phonon spectrum and thermal properties from given force constants (12 atoms): 1 s on 4 vCPUs (AMD EPYC).", "phonopy, phonon density of states from given force constants (12 atoms): 1 s on 4 vCPUs (AMD EPYC).", "phonopy, phonon dispersion from given force constants (12 atoms): 2 s on 4 vCPUs (AMD EPYC).", "Together these used 95 vCPU-hours."]}}